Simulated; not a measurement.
{"material": "Ni₂Ge on 3C-SiC(110)", "family": "contacts to silicon carbide", "design": {"semiconductor": "3C-SiC", "face": "(110)", "contact": "Ni2Ge"}, "name": "Ni₂Ge on 3C-SiC(110)", "semiconductor": "3C-SiC", "semiconductor_face": "(110)", "contact": "Ni2Ge", "contact_structure": "Co₂Si type", "contact_space_group": "Pnma", "spin": "none, so any magnetic order is left out", "terminating_element": null, "segregated_element": null, "method": "Periodic cells of alternating semiconductor and contact, each with two interfaces and its own orientation of the contact, which takes the strain. The learned potential PET-MAD chose each cell's endings and arrangement. Our DFT code then relaxed all but the semiconductor's middle in r²SCAN (PAW, 480 eV). A barrier joins r²SCAN's Fermi level to the bulk's HSE06 band edges through the electrostatic potential in that middle, with spin–orbit coupling in the valence edge. It and the interface energy are means of the cell's two interfaces. The interface energy is against the bulk semiconductor and the strained contact, whose strain energy is the learned potential's, at the chemical potentials given, which are in the middle of any range that is left free, and against the pure element for any added atoms. That with no reservoir has each cell at the potentials that favour it least, of those that the two crystals allow. A relaxation has settled once its forces are under 0.12 eV/Å and the next step promises under 0.03 eV, or once they are under 0.35 eV/Å and two steps have gained under 0.03 eV.", "check_against_measurements": {"summary": "This method failed its comparison with measurements on such contacts. Against 8 published barriers of cleanly laid or reacted contacts on bare 6H-SiC, it was 0.39 eV off (root mean square), and 0.18 eV too high on average. Seven more, on oxygen-covered 3C-SiC, were 0.71 eV too low. Over all 15, the difference between two contacts was 0.51 eV off, which is worse than the 0.41 eV of predicting none, and had the right sign in only 12 of 23 pairs that differ by 0.2 eV or more. Most compounds, and interface energies, are unchecked. The calculated gaps are 0.11 to 0.14 eV under the measured ones in Hara's thesis (Kyoto University). So these values are this method's, and aren't known to be a real contact's.", "properties": {}}, "notes": ["every interface is clean and at 0 K; the search lets the outer 3 to 4 Å of each crystal mix, which for a reactive metal can take up most or all of the contact, as that may be only 11 Å thick", "the search is short and can miss the lowest arrangement, and the barriers have no image lowering or band bending", "the k-mesh is shifted to leave out the zone's centre, so states at a band's very edge aren't sampled; a negative barrier means that the Fermi level lies in the band, and its size is rough", "VASP supplied the band edges' small steps from the k-mesh to the true extrema, and the spin–orbit shift"], "electron_barrier_eV": 0.62, "hole_barrier_eV": 1.61, "hse06_band_gap_eV": 2.22, "interface_energy_J_per_m2": 2.23, "interface_energy_with_no_reservoir_J_per_m2": 2.41, "values_are": "means over the cells", "cells_without_a_result": 0, "barrier_standard_error_eV": 0.16, "barrier_standard_error_is": "from the 0.27 eV by which such a contact's cells usually scatter", "chemical_potentials_against_the_elements_eV": {"Si": -0.36, "C": -0.36, "Ni": -0.19, "Ge": -0.39}, "cells": [{"contact_face": "(001)", "contact_strains_percent": [-1.4, -6.1], "area_angstrom2": 53.6, "formula": "C50Ge24Ni54Si54", "electron_barrier_eV": 0.69, "hole_barrier_eV": 1.53, "interface_energy_J_per_m2": 2.03, "rough_electron_barriers_at_the_semiconductors_upper_and_lower_faces_from_the_field_in_its_middle_eV": [0.88, 0.5], "k_mesh": [4, 4, 1], "largest_force_eV_per_angstrom": 0.086, "relaxation_settled": true, "thickest_mixed_layer_angstrom": 0.3, "contact_atoms": 78, "contact_atoms_over_3.6_angstrom_from_the_semiconductors": 54, "structure_from_the_learned_potential": {"lattice_angstrom": [[6.157, 0.0, 0.0], [0.0, 8.707, 0.0], [-2.583, -3.477, 37.186]], "species": ["Ge", "Ge", "Ge", "Ni", "Ni", "Ni", "Ni", "Ni", "Ni", "Ge", "Ge", "Ge", "Ni", "Ni", "Ni", "Ni", "Ni", "Ni", "Si", "Si", "C", "C", "Si", "Si", "C", "Si", "Si", "Si", "Si", "C", "C", "C", "C", "C", "Si", "C", "Si", "C", "Si", "Si", "Si", "C", "Si", "C", "Si", "C", "Si", "C", "Si", "C", "Si", "C", "Si", "C", "Si", "C", "Si", "C", "Si", "C", "Si", "C", "Si", "C", "Si", "C", "Si", "C", "Si", "C", "Si", "C", "Si", "C", "Si", "C", "Si", "C", "Si", "C", "Si", "C", "Si", "C", "Si", "C", "Si", "C", "Si", "C", "Si", "C", "Si", "C", "Si", "C", "Si", "C", "Si", "C", "Si", "C", "Si", "C", "Si", "C", "Si", "C", "C", "Si", "C", "Si", "C", "Si", "C", "Si", "C", "C", "Si", "Si", "Ni", "Si", "Si", "Ni", "Ni", "Ni", "Ni", "Ni", "Ge", "Ge", "Ni", "Ni", "Ge", "Ni", "Ni", "Ni", "Ni", "Ge", "Ge", "Ge", "Ni", "Ni", "Ni", "Ni", "Ni", "Ni", "Ge", "Ge", "Ge", "Ni", "Ni", "Ni", "Ni", "Ni", "Ni", "Ge", "Ge", "Ge", "Ni", "Ni", "Ni", "Ni", "Ni", "Ni", "Ge", "Ge", "Ge", "Ni", "Ni", "Ni", "Ni", "Ni", "Ni", "Ge", "Ge", "Ge", "Ni", "Ni", "Ni", "Ni", "Ni", "Ni"], "cartesian_positions_angstrom": [[2.966, 2.674, -14.252], [5.076, 8.477, -14.209], [0.913, 5.547, -14.13], [4.913, 4.035, -13.946], [2.857, 6.842, -13.863], [0.81, 1.183, -13.862], [4.536, 1.621, -12.946], [2.501, 4.433, -12.825], [0.425, 7.424, -12.774], [2.415, 0.068, -12.651], [4.504, 5.876, -12.457], [0.347, 3.018, -12.467], [4.441, 8.074, -11.706], [2.313, 2.247, -11.56], [4.521, 3.742, -11.497], [2.299, 6.575, -11.368], [5.87, 6.413, -10.521], [4.519, 1.478, -10.553], [2.768, 4.065, -10.176], [0.011, 0.057, -10.139], [1.59, 1.09, -10.036], [1.472, 5.423, -10.009], [3.029, 8.609, -9.997], [6.062, 4.25, -9.978], [0.04, 7.655, -8.522], [1.558, 6.507, -8.474], [1.528, 2.142, -8.479], [4.582, 2.192, -8.47], [4.675, 6.566, -8.463], [3.026, 3.283, -8.455], [3.104, 7.571, -8.446], [6.149, 3.245, -8.425], [4.628, 5.437, -6.954], [4.611, 1.082, -6.938], [3.067, 4.366, -6.94], [1.542, 1.075, -6.926], [0.001, 0.011, -6.942], [1.532, 5.452, -6.917], [3.081, -0.009, -6.919], [0.009, 4.352, -6.914], [4.619, 6.532, -5.391], [3.08, 3.271, -5.397], [4.616, 2.176, -5.39], [3.079, 7.614, -5.384], [1.536, 6.535, -5.382], [6.159, 3.262, -5.384], [1.543, 2.174, -5.388], [6.154, 7.623, -5.402], [0.0, 0.0, -3.848], [4.618, 5.442, -3.848], [0.0, 4.354, -3.848], [4.618, 1.088, -3.848], [3.079, 0.0, -3.848], [1.539, 5.442, -3.848], [3.079, 4.354, -3.848], [1.539, 1.088, -3.848], [1.539, 2.177, -2.309], [0.0, 7.619, -2.309], [1.539, 6.531, -2.309], [0.0, 3.265, -2.309], [4.618, 2.177, -2.309], [3.079, 7.619, -2.309], [4.618, 6.531, -2.309], [3.079, 3.265, -2.309], [3.079, 4.354, -0.77], [1.539, 1.088, -0.77], [3.079, 0.0, -0.77], [1.539, 5.442, -0.77], [6.157, 4.354, -0.77], [4.618, 1.088, -0.77], [6.157, 0.0, -0.77], [4.618, 5.442, -0.77], [4.618, 6.531, 0.77], [3.079, 3.265, 0.77], [4.618, 2.177, 0.77], [3.079, 7.619, 0.77], [1.539, 6.531, 0.77], [0.0, 3.265, 0.77], [1.539, 2.177, 0.77], [0.0, 7.619, 0.77], [0.0, 0.0, 2.309], [4.618, 5.442, 2.309], [0.0, 4.354, 2.309], [4.618, 1.088, 2.309], [3.079, 0.0, 2.309], [1.539, 5.442, 2.309], [3.079, 4.354, 2.309], [1.539, 1.088, 2.309], [1.539, 2.177, 3.848], [0.0, 7.619, 3.848], [1.539, 6.531, 3.848], [0.0, 3.265, 3.848], [4.618, 2.177, 3.848], [3.079, 7.619, 3.848], [4.618, 6.531, 3.848], [3.079, 3.265, 3.848], [3.078, 4.361, 5.379], [1.539, 1.08, 5.363], [3.086, 0.002, 5.389], [1.533, 5.446, 5.402], [-0.004, 4.355, 5.405], [4.626, 1.091, 5.399], [-0.001, -0.006, 5.395], [4.617, 5.444, 5.383], [1.525, 2.189, 6.867], [3.084, 3.237, 6.896], [4.63, 6.529, 6.923], [3.08, 7.604, 6.929], [6.152, 7.616, 6.946], [1.54, 6.539, 6.964], [0.004, 3.269, 6.963], [4.622, 2.158, 6.982], [1.476, 1.11, 8.361], [3.115, 4.352, 8.376], [4.661, 5.376, 8.425], [3.028, 0.045, 8.462], [1.605, 5.438, 8.484], [4.547, 1.086, 8.507], [6.092, 0.01, 8.512], [0.058, 4.335, 8.563], [2.371, 6.885, 9.655], [1.687, 2.262, 9.809], [4.584, 6.367, 10.018], [3.982, 1.956, 10.232], [1.936, 4.515, 10.332], [0.136, 7.604, 10.479], [6.057, 3.229, 10.75], [2.082, 0.302, 10.911], [5.895, 0.949, 11.416], [3.978, 4.037, 11.541], [4.092, 7.977, 11.706], [5.872, 5.502, 11.802], [1.869, 6.696, 11.847], [2.126, 2.563, 11.998], [4.463, 2.046, 12.88], [0.202, 7.871, 12.992], [2.324, 4.824, 13.043], [0.368, 3.552, 13.224], [2.547, 0.64, 13.248], [4.506, 6.454, 13.433], [4.492, 4.247, 14.181], [0.413, 1.362, 14.143], [2.41, 7.158, 14.166], [2.461, 2.787, 14.567], [4.466, 8.642, 14.535], [0.39, 5.68, 14.536], [4.56, 2.114, 15.395], [0.41, 7.912, 15.419], [2.488, 5.008, 15.454], [2.339, 0.554, 15.714], [4.427, 6.391, 15.796], [0.324, 3.469, 15.715], [4.147, 3.987, 16.771], [0.028, 1.105, 16.763], [2.077, 6.909, 16.771], [1.963, 2.449, 17.058], [3.988, 8.286, 17.083], [6.072, 5.344, 17.08], [4.048, 1.766, 17.954], [6.082, 7.562, 17.914], [2.004, 4.656, 17.934], [1.979, 0.315, 18.347], [4.045, 6.104, 18.359], [6.108, 3.207, 18.337], [4.025, 3.906, 19.219], [6.043, 1.01, 19.21], [1.954, 6.808, 19.206], [2.086, 2.562, 19.506], [4.126, 8.348, 19.516], [0.039, 5.442, 19.512], [4.408, 2.03, 20.57], [0.292, 7.815, 20.515], [2.371, 4.908, 20.54], [2.477, 0.667, 20.832], [4.538, 6.444, 20.86], [0.433, 3.552, 20.872], [4.499, 4.248, 21.778], [0.379, 1.344, 21.696], [2.444, 7.157, 21.695], [2.441, 2.799, 22.14], [4.478, 8.624, 22.099], [0.4, 5.682, 22.104]]}, "structure_relaxed_in_r2scan": {"lattice_angstrom": [[6.157, 0.0, 0.0], [0.0, 8.707, 0.0], [-2.587, -3.459, 37.211]], "species": ["Ge", "Ge", "Ge", "Ni", "Ni", "Ni", "Ni", "Ni", "Ni", "Ge", "Ge", "Ge", "Ni", "Ni", "Ni", "Ni", "Ni", "Ni", "Si", "Si", "C", "C", "Si", "Si", "C", "Si", "Si", "Si", "Si", "C", "C", "C", "C", "C", "Si", "C", "Si", "C", "Si", "Si", "Si", "C", "Si", "C", "Si", "C", "Si", "C", "Si", "C", "Si", "C", "Si", "C", "Si", "C", "Si", "C", "Si", "C", "Si", "C", "Si", "C", "Si", "C", "Si", "C", "Si", "C", "Si", "C", "Si", "C", "Si", "C", "Si", "C", "Si", "C", "Si", "C", "Si", "C", "Si", "C", "Si", "C", "Si", "C", "Si", "C", "Si", "C", "Si", "C", "Si", "C", "Si", "C", "Si", "C", "Si", "C", "Si", "C", "Si", "C", "C", "Si", "C", "Si", "C", "Si", "C", "Si", "C", "C", "Si", "Si", "Ni", "Si", "Si", "Ni", "Ni", "Ni", "Ni", "Ni", "Ge", "Ge", "Ni", "Ni", "Ge", "Ni", "Ni", "Ni", "Ni", "Ge", "Ge", "Ge", "Ni", "Ni", "Ni", "Ni", "Ni", "Ni", "Ge", "Ge", "Ge", "Ni", "Ni", "Ni", "Ni", "Ni", "Ni", "Ge", "Ge", "Ge", "Ni", "Ni", "Ni", "Ni", "Ni", "Ni", "Ge", "Ge", "Ge", "Ni", "Ni", "Ni", "Ni", "Ni", "Ni", "Ge", "Ge", "Ge", "Ni", "Ni", "Ni", "Ni", "Ni", "Ni"], "cartesian_positions_angstrom": [[2.979, 2.68, -14.246], [5.094, 8.468, -14.203], [0.935, 5.558, -14.119], [4.922, 4.029, -13.947], [2.878, 6.854, -13.89], [0.825, 1.188, -13.867], [4.538, 1.617, -12.956], [2.504, 4.428, -12.816], [0.43, 7.426, -12.769], [2.424, 0.07, -12.653], [4.51, 5.871, -12.481], [0.347, 3.012, -12.463], [4.462, 8.07, -11.716], [2.31, 2.227, -11.58], [4.523, 3.725, -11.496], [2.299, 6.594, -11.392], [5.829, 6.376, -10.529], [4.506, 1.459, -10.55], [2.742, 4.048, -10.189], [-0.005, 0.044, -10.127], [1.573, 1.084, -10.031], [1.491, 5.446, -10.009], [3.005, 8.575, -10.011], [6.093, 4.231, -9.997], [0.044, 7.659, -8.509], [1.56, 6.508, -8.464], [1.526, 2.141, -8.479], [4.587, 2.191, -8.484], [4.675, 6.556, -8.478], [3.022, 3.278, -8.46], [3.103, 7.575, -8.436], [6.152, 3.25, -8.422], [4.627, 5.434, -6.954], [4.607, 1.088, -6.937], [3.064, 4.362, -6.94], [1.54, 1.078, -6.922], [-0.003, 0.016, -6.936], [1.531, 5.453, -6.911], [3.081, -0.009, -6.915], [0.009, 4.351, -6.912], [4.617, 6.53, -5.396], [3.08, 3.272, -5.394], [4.615, 2.177, -5.392], [3.079, 7.615, -5.381], [1.536, 6.535, -5.382], [6.158, 3.262, -5.382], [1.542, 2.176, -5.388], [6.151, 7.622, -5.399], [0.0, 0.0, -3.848], [4.618, 5.442, -3.848], [0.0, 4.354, -3.848], [4.618, 1.088, -3.848], [3.079, 0.0, -3.848], [1.539, 5.442, -3.848], [3.079, 4.354, -3.848], [1.539, 1.088, -3.848], [1.539, 2.177, -2.309], [0.0, 7.619, -2.309], [1.539, 6.531, -2.309], [0.0, 3.265, -2.309], [4.618, 2.177, -2.309], [3.079, 7.619, -2.309], [4.618, 6.531, -2.309], [3.079, 3.265, -2.309], [3.079, 4.354, -0.77], [1.539, 1.088, -0.77], [3.079, 0.0, -0.77], [1.539, 5.442, -0.77], [6.157, 4.354, -0.77], [4.618, 1.088, -0.77], [6.157, 0.0, -0.77], [4.618, 5.442, -0.77], [4.618, 6.531, 0.77], [3.079, 3.265, 0.77], [4.618, 2.177, 0.77], [3.079, 7.619, 0.77], [1.539, 6.531, 0.77], [0.0, 3.265, 0.77], [1.539, 2.177, 0.77], [0.0, 7.619, 0.77], [0.0, 0.0, 2.309], [4.618, 5.442, 2.309], [0.0, 4.354, 2.309], [4.618, 1.088, 2.309], [3.079, 0.0, 2.309], [1.539, 5.442, 2.309], [3.079, 4.354, 2.309], [1.539, 1.088, 2.309], [1.539, 2.177, 3.848], [0.0, 7.619, 3.848], [1.539, 6.531, 3.848], [0.0, 3.265, 3.848], [4.618, 2.177, 3.848], [3.079, 7.619, 3.848], [4.618, 6.531, 3.848], [3.079, 3.265, 3.848], [3.076, 4.36, 5.378], [1.543, 1.079, 5.358], [3.093, 0.003, 5.385], [1.533, 5.444, 5.402], [-0.005, 4.356, 5.406], [4.63, 1.093, 5.394], [0.002, -0.006, 5.394], [4.616, 5.44, 5.378], [1.524, 2.182, 6.859], [3.081, 3.235, 6.892], [4.634, 6.529, 6.909], [3.086, 7.603, 6.908], [6.156, 7.615, 6.938], [1.546, 6.542, 6.961], [0.004, 3.267, 6.963], [4.614, 2.153, 6.975], [1.465, 1.103, 8.346], [3.124, 4.357, 8.364], [4.672, 5.377, 8.409], [3.011, 0.028, 8.462], [1.625, 5.447, 8.484], [4.526, 1.07, 8.488], [6.082, -0.004, 8.513], [0.071, 4.345, 8.549], [2.361, 6.917, 9.709], [1.677, 2.197, 9.824], [4.547, 6.352, 9.996], [3.956, 1.974, 10.236], [1.938, 4.491, 10.322], [0.096, 7.577, 10.468], [6.061, 3.227, 10.735], [2.015, 0.294, 11.039], [5.836, 0.925, 11.338], [3.963, 4.032, 11.528], [4.035, 7.945, 11.702], [5.819, 5.491, 11.802], [1.802, 6.663, 11.881], [2.123, 2.574, 12.016], [4.499, 2.039, 12.864], [0.201, 7.943, 12.98], [2.344, 4.825, 13.077], [0.384, 3.576, 13.216], [2.573, 0.677, 13.292], [4.542, 6.499, 13.454], [4.522, 4.271, 14.144], [0.445, 1.409, 14.155], [2.43, 7.176, 14.136], [2.503, 2.798, 14.62], [4.482, 8.662, 14.589], [0.401, 5.71, 14.561], [4.608, 2.143, 15.382], [0.431, 7.937, 15.412], [2.505, 5.038, 15.448], [2.352, 0.563, 15.742], [4.441, 6.411, 15.825], [0.352, 3.496, 15.741], [4.132, 3.979, 16.76], [0.014, 1.097, 16.786], [2.065, 6.911, 16.779], [1.946, 2.436, 17.077], [3.966, 8.28, 17.112], [6.05, 5.335, 17.096], [4.028, 1.762, 17.936], [6.058, 7.55, 17.897], [1.986, 4.652, 17.905], [1.958, 0.305, 18.414], [4.024, 6.09, 18.412], [6.091, 3.196, 18.386], [4.008, 3.893, 19.218], [6.014, 0.995, 19.227], [1.928, 6.793, 19.211], [2.075, 2.562, 19.516], [4.108, 8.336, 19.543], [0.027, 5.436, 19.526], [4.414, 2.048, 20.585], [0.304, 7.822, 20.535], [2.394, 4.923, 20.553], [2.493, 0.693, 20.863], [4.553, 6.456, 20.891], [0.45, 3.573, 20.885], [4.512, 4.257, 21.789], [0.39, 1.364, 21.69], [2.454, 7.177, 21.698], [2.459, 2.813, 22.176], [4.493, 8.649, 22.147], [0.416, 5.701, 22.15]]}}, {"contact_face": "(001)", "contact_strains_percent": [4.6, -0.4], "area_angstrom2": 40.2, "formula": "C38Ge16Ni32Si39", "electron_barrier_eV": 0.58, "hole_barrier_eV": 1.64, "interface_energy_J_per_m2": 2.34, "rough_electron_barriers_at_the_semiconductors_upper_and_lower_faces_from_the_field_in_its_middle_eV": [0.51, 0.65], "k_mesh": [6, 4, 1], "largest_force_eV_per_angstrom": 0.053, "relaxation_settled": true, "thickest_mixed_layer_angstrom": 0.0, "contact_atoms": 48, "contact_atoms_over_3.6_angstrom_from_the_semiconductors": 33, "structure_from_the_learned_potential": {"lattice_angstrom": [[3.079, 4.354, 0.0], [-6.157, 4.354, 0.0], [1.315, -1.705, 34.582]], "species": ["Ni", "Ni", "Ge", "Ge", "Ni", "Ni", "Ge", "Ni", "Ni", "Ge", "Ni", "Ni", "C", "Si", "Si", "C", "Si", "Si", "Si", "C", "Si", "C", "C", "C", "C", "C", "Si", "Si", "Si", "Si", "C", "Si", "C", "Si", "C", "Si", "C", "Si", "C", "Si", "C", "Si", "C", "Si", "C", "Si", "C", "Si", "C", "Si", "C", "Si", "C", "Si", "C", "Si", "C", "Si", "C", "Si", "C", "Si", "C", "Si", "C", "Si", "C", "Si", "C", "Si", "C", "Si", "C", "Si", "C", "Si", "C", "C", "Si", "Si", "C", "Si", "C", "Si", "C", "Si", "C", "Si", "C", "Ni", "Ni", "Ni", "Ge", "Ni", "Ge", "Ni", "Ni", "Ge", "Ge", "Ni", "Ni", "Ni", "Ni", "Ge", "Ge", "Ni", "Ni", "Ni", "Ni", "Ge", "Ge", "Ni", "Ni", "Ni", "Ni", "Ge", "Ge", "Ni", "Ni", "Ni", "Ni", "Ge", "Ge", "Ni", "Ni"], "cartesian_positions_angstrom": [[-2.799, 2.505, -14.286], [-5.741, 4.765, -14.171], [-3.373, 4.812, -13.508], [-0.533, 2.484, -13.444], [-2.111, 6.758, -13.323], [0.344, 4.657, -12.838], [2.394, 3.672, -12.285], [-2.044, 3.421, -11.906], [-4.635, 4.248, -11.666], [-0.788, 6.333, -11.54], [0.603, 2.405, -11.385], [-1.612, 1.241, -10.738], [-4.637, 5.508, -10.043], [-0.11, 4.147, -10.06], [-3.057, 4.424, -10.002], [-1.501, 5.412, -9.924], [0.01, 0.092, -9.885], [-1.547, 2.144, -8.547], [1.54, 2.175, -8.486], [-3.081, 3.286, -8.485], [-1.521, 6.541, -8.449], [-3.08, 7.605, -8.461], [-0.001, 3.23, -8.434], [1.53, 5.434, -6.959], [-4.612, 5.439, -6.938], [-1.536, 5.449, -6.918], [-3.071, 4.356, -6.925], [-0.008, 4.349, -6.926], [-0.0, 0.004, -6.92], [-1.538, 6.533, -5.381], [-3.077, 3.266, -5.39], [-4.617, 6.529, -5.39], [-3.079, 7.621, -5.388], [-1.541, 2.175, -5.399], [-0.0, 3.262, -5.388], [-3.079, 4.354, -3.848], [-1.539, 5.442, -3.848], [-6.157, 4.354, -3.848], [-4.618, 5.442, -3.848], [0.0, 4.354, -3.848], [-1.539, 1.088, -3.848], [-1.539, 6.531, -2.309], [-3.079, 3.265, -2.309], [-4.618, 6.531, -2.309], [-3.079, 7.619, -2.309], [-1.539, 2.177, -2.309], [0.0, 3.265, -2.309], [-3.079, 4.354, -0.77], [-1.539, 5.442, -0.77], [-6.157, 4.354, -0.77], [-4.618, 5.442, -0.77], [0.0, 4.354, -0.77], [-1.539, 1.088, -0.77], [-1.539, 6.531, 0.77], [-3.079, 3.265, 0.77], [-4.618, 6.531, 0.77], [-3.079, 7.619, 0.77], [-1.539, 2.177, 0.77], [0.0, 3.265, 0.77], [-3.079, 4.354, 2.309], [-1.539, 5.442, 2.309], [-6.157, 4.354, 2.309], [-4.618, 5.442, 2.309], [0.0, 4.354, 2.309], [-1.539, 1.088, 2.309], [-1.539, 6.531, 3.848], [-3.079, 3.265, 3.848], [-4.618, 6.531, 3.848], [-3.079, 7.619, 3.848], [-1.539, 2.177, 3.848], [0.0, 3.265, 3.848], [-3.076, 4.353, 5.381], [-1.536, 5.438, 5.392], [-6.159, 4.354, 5.376], [-4.624, 5.439, 5.375], [-0.003, 4.356, 5.399], [-1.538, 1.093, 5.413], [-3.088, 7.586, 6.868], [1.519, 2.18, 6.921], [-1.542, 6.538, 6.928], [-3.065, 3.24, 6.935], [-1.522, 2.165, 6.983], [-0.012, 3.287, 6.975], [-3.098, 4.454, 8.346], [-4.654, 5.41, 8.387], [-3.019, 8.581, 8.439], [-1.574, 5.538, 8.492], [-0.0, 4.438, 8.489], [1.623, 5.363, 8.528], [-2.289, 6.87, 9.882], [1.483, 2.173, 9.968], [-1.616, 4.355, 10.12], [-0.797, 2.148, 10.144], [1.009, 4.52, 10.657], [-3.847, 3.976, 10.78], [0.433, 0.637, 11.647], [-2.275, 2.662, 11.83], [-3.755, 7.334, 11.962], [-0.695, 5.268, 12.067], [-3.01, 5.14, 12.685], [0.106, 2.986, 12.75], [-1.486, 7.331, 13.226], [1.578, 5.098, 13.317], [-2.207, 3.012, 14.082], [-5.286, 5.195, 13.959], [-0.849, 4.954, 14.366], [-3.882, 7.114, 14.302], [-3.385, 4.657, 15.234], [-0.26, 2.445, 15.231], [-2.01, 6.57, 15.599], [1.085, 4.356, 15.566], [-2.76, 2.23, 16.278], [-5.804, 4.44, 16.253], [-1.216, 4.407, 16.838], [-4.263, 6.618, 16.888], [-3.548, 4.398, 17.557], [-0.449, 2.185, 17.541], [-1.884, 6.868, 17.929], [1.307, 4.594, 17.859], [-2.353, 2.798, 18.754], [-5.421, 4.967, 18.821], [-0.636, 5.224, 18.992], [-3.757, 7.4, 19.3], [-2.983, 5.199, 19.848], [0.023, 2.974, 19.804]]}, "structure_relaxed_in_r2scan": {"lattice_angstrom": [[3.079, 4.354, 0.0], [-6.157, 4.354, 0.0], [1.284, -1.668, 34.552]], "species": ["Ni", "Ni", "Ge", "Ge", "Ni", "Ni", "Ge", "Ni", "Ni", "Ge", "Ni", "Ni", "C", "Si", "Si", "C", "Si", "Si", "Si", "C", "Si", "C", "C", "C", "C", "C", "Si", "Si", "Si", "Si", "C", "Si", "C", "Si", "C", "Si", "C", "Si", "C", "Si", "C", "Si", "C", "Si", "C", "Si", "C", "Si", "C", "Si", "C", "Si", "C", "Si", "C", "Si", "C", "Si", "C", "Si", "C", "Si", "C", "Si", "C", "Si", "C", "Si", "C", "Si", "C", "Si", "C", "Si", "C", "Si", "C", "C", "Si", "Si", "C", "Si", "C", "Si", "C", "Si", "C", "Si", "C", "Ni", "Ni", "Ni", "Ge", "Ni", "Ge", "Ni", "Ni", "Ge", "Ge", "Ni", "Ni", "Ni", "Ni", "Ge", "Ge", "Ni", "Ni", "Ni", "Ni", "Ge", "Ge", "Ni", "Ni", "Ni", "Ni", "Ge", "Ge", "Ni", "Ni", "Ni", "Ni", "Ge", "Ge", "Ni", "Ni"], "cartesian_positions_angstrom": [[-2.79, 2.48, -14.253], [-5.705, 4.779, -14.186], [-3.37, 4.806, -13.509], [-0.532, 2.464, -13.447], [-2.115, 6.759, -13.327], [0.298, 4.645, -12.788], [2.404, 3.71, -12.347], [-2.051, 3.398, -11.88], [-4.636, 4.239, -11.655], [-0.807, 6.33, -11.534], [0.638, 2.423, -11.419], [-1.617, 1.264, -10.689], [-4.638, 5.511, -10.045], [-0.12, 4.122, -10.081], [-3.056, 4.419, -9.999], [-1.49, 5.415, -9.917], [0.006, 0.084, -9.89], [-1.544, 2.155, -8.534], [1.535, 2.177, -8.492], [-3.081, 3.285, -8.473], [-1.518, 6.541, -8.443], [-3.078, 7.604, -8.462], [-0.0, 3.235, -8.428], [1.531, 5.435, -6.952], [-4.614, 5.441, -6.937], [-1.538, 5.449, -6.912], [-3.074, 4.36, -6.924], [-0.007, 4.35, -6.926], [-0.001, 0.005, -6.922], [-1.538, 6.534, -5.382], [-3.077, 3.266, -5.387], [-4.619, 6.53, -5.393], [-3.08, 7.621, -5.387], [-1.541, 2.175, -5.402], [-0.001, 3.263, -5.385], [-3.079, 4.354, -3.848], [-1.539, 5.442, -3.848], [-6.157, 4.354, -3.848], [-4.618, 5.442, -3.848], [0.0, 4.354, -3.848], [-1.539, 1.088, -3.848], [-1.539, 6.531, -2.309], [-3.079, 3.265, -2.309], [-4.618, 6.531, -2.309], [-3.079, 7.619, -2.309], [-1.539, 2.177, -2.309], [0.0, 3.265, -2.309], [-3.079, 4.354, -0.77], [-1.539, 5.442, -0.77], [-6.157, 4.354, -0.77], [-4.618, 5.442, -0.77], [0.0, 4.354, -0.77], [-1.539, 1.088, -0.77], [-1.539, 6.531, 0.77], [-3.079, 3.265, 0.77], [-4.618, 6.531, 0.77], [-3.079, 7.619, 0.77], [-1.539, 2.177, 0.77], [0.0, 3.265, 0.77], [-3.079, 4.354, 2.309], [-1.539, 5.442, 2.309], [-6.157, 4.354, 2.309], [-4.618, 5.442, 2.309], [0.0, 4.354, 2.309], [-1.539, 1.088, 2.309], [-1.539, 6.531, 3.848], [-3.079, 3.265, 3.848], [-4.618, 6.531, 3.848], [-3.079, 7.619, 3.848], [-1.539, 2.177, 3.848], [0.0, 3.265, 3.848], [-3.073, 4.356, 5.385], [-1.532, 5.442, 5.396], [-6.16, 4.351, 5.379], [-4.625, 5.436, 5.374], [0.0, 4.359, 5.399], [-1.535, 1.094, 5.412], [-3.088, 7.58, 6.867], [1.523, 2.173, 6.917], [-1.541, 6.541, 6.938], [-3.059, 3.243, 6.941], [-1.514, 2.166, 6.981], [-0.003, 3.288, 6.967], [-3.091, 4.472, 8.343], [-4.659, 5.404, 8.385], [-3.017, 8.556, 8.461], [-1.56, 5.543, 8.504], [0.008, 4.444, 8.471], [1.636, 5.362, 8.524], [-2.266, 6.885, 9.939], [1.503, 2.165, 9.984], [-1.605, 4.36, 10.109], [-0.784, 2.149, 10.142], [1.003, 4.54, 10.644], [-3.841, 4.044, 10.793], [0.394, 0.612, 11.638], [-2.289, 2.67, 11.808], [-3.763, 7.326, 11.97], [-0.689, 5.28, 12.072], [-2.975, 5.149, 12.669], [0.084, 2.993, 12.691], [-1.475, 7.356, 13.245], [1.582, 5.105, 13.354], [-2.209, 3.022, 14.061], [-5.283, 5.214, 13.93], [-0.84, 4.964, 14.362], [-3.872, 7.118, 14.298], [-3.391, 4.658, 15.209], [-0.279, 2.432, 15.198], [-2.013, 6.561, 15.601], [1.075, 4.338, 15.571], [-2.769, 2.22, 16.232], [-5.812, 4.426, 16.182], [-1.219, 4.389, 16.851], [-4.277, 6.597, 16.895], [-3.56, 4.383, 17.527], [-0.461, 2.168, 17.505], [-1.916, 6.868, 17.919], [1.299, 4.571, 17.854], [-2.341, 2.807, 18.722], [-5.428, 4.983, 18.793], [-0.637, 5.251, 18.968], [-3.767, 7.412, 19.318], [-3.004, 5.217, 19.782], [0.004, 2.986, 19.759]]}}, {"contact_face": "(010)", "contact_strains_percent": [5.0, 4.6], "area_angstrom2": 40.2, "formula": "C36Ge18Ni34Si36", "electron_barrier_eV": 0.58, "hole_barrier_eV": 1.64, "interface_energy_J_per_m2": 2.32, "k_mesh": [6, 4, 1], "largest_force_eV_per_angstrom": 0.049, "relaxation_settled": true, "thickest_mixed_layer_angstrom": 0.0, "contact_atoms": 52, "contact_atoms_over_3.6_angstrom_from_the_semiconductors": 40, "structure_from_the_learned_potential": {"lattice_angstrom": [[3.079, 4.354, 0.0], [-6.157, 4.354, 0.0], [-1.55, -2.193, 34.669]], "species": ["Ni", "Ni", "Ni", "Ni", "Ge", "Ge", "Ge", "Ni", "Ni", "Ge", "Ni", "C", "C", "Si", "Si", "C", "Si", "C", "Si", "Si", "Si", "C", "C", "Si", "C", "Si", "C", "Si", "C", "Si", "C", "Si", "C", "Si", "C", "Si", "C", "Si", "C", "Si", "C", "Si", "C", "Si", "C", "Si", "C", "Si", "C", "Si", "C", "Si", "C", "Si", "C", "Si", "C", "Si", "C", "Si", "C", "Si", "C", "Si", "C", "Si", "C", "Si", "C", "Si", "C", "C", "C", "Si", "Si", "Si", "C", "Si", "C", "Si", "Si", "C", "C", "Ni", "Ge", "Ni", "Ni", "Ge", "Ge", "Ge", "Ni", "Ni", "Ni", "Ni", "Ni", "Ni", "Ge", "Ni", "Ge", "Ni", "Ge", "Ni", "Ge", "Ni", "Ni", "Ni", "Ni", "Ni", "Ge", "Ni", "Ge", "Ni", "Ge", "Ni", "Ge", "Ni", "Ni", "Ni", "Ni", "Ni", "Ge", "Ni", "Ge", "Ni"], "cartesian_positions_angstrom": [[-3.484, 5.302, -12.124], [-1.043, 3.904, -12.011], [-1.71, 7.253, -12.028], [-0.514, 0.472, -12.006], [1.172, 2.945, -11.958], [-2.361, 1.976, -11.825], [-1.69, 5.439, -10.402], [-3.207, 3.681, -10.305], [-0.087, 2.131, -10.176], [-5.48, 4.283, -10.086], [0.665, 4.682, -10.044], [0.012, 3.343, -8.544], [-3.054, 7.592, -8.467], [1.514, 2.258, -8.457], [-1.6, 2.201, -8.459], [-3.099, 3.244, -8.4], [-1.517, 6.543, -8.33], [-4.618, 5.453, -6.96], [0.002, 4.351, -6.967], [-0.0, 0.008, -6.943], [-3.084, 4.355, -6.938], [-1.531, 1.083, -6.931], [-1.542, 5.408, -6.879], [-1.536, 6.531, -5.37], [-3.084, 3.266, -5.383], [-4.619, 6.537, -5.394], [-3.075, 7.623, -5.397], [-1.54, 2.179, -5.39], [0.001, 3.266, -5.405], [-3.079, 4.354, -3.848], [-1.539, 5.442, -3.848], [-6.157, 4.354, -3.848], [-4.618, 5.442, -3.848], [0.0, 4.354, -3.848], [-1.539, 1.088, -3.848], [-1.539, 6.531, -2.309], [-3.079, 3.265, -2.309], [-4.618, 6.531, -2.309], [-3.079, 7.619, -2.309], [-1.539, 2.177, -2.309], [0.0, 3.265, -2.309], [-3.079, 4.354, -0.77], [-1.539, 5.442, -0.77], [-6.157, 4.354, -0.77], [-4.618, 5.442, -0.77], [0.0, 4.354, -0.77], [-1.539, 1.088, -0.77], [-1.539, 6.531, 0.77], [-3.079, 3.265, 0.77], [-4.618, 6.531, 0.77], [-3.079, 7.619, 0.77], [-1.539, 2.177, 0.77], [0.0, 3.265, 0.77], [-3.079, 4.354, 2.309], [-1.539, 5.442, 2.309], [-6.157, 4.354, 2.309], [-4.618, 5.442, 2.309], [0.0, 4.354, 2.309], [-1.539, 1.088, 2.309], [-1.539, 6.531, 3.848], [-3.079, 3.265, 3.848], [-4.618, 6.531, 3.848], [-3.079, 7.619, 3.848], [-1.539, 2.177, 3.848], [0.0, 3.265, 3.848], [-3.075, 4.354, 5.371], [-1.544, 5.443, 5.383], [-6.158, 4.359, 5.395], [-4.615, 5.446, 5.396], [-0.001, 4.355, 5.391], [-1.538, 1.087, 5.404], [-3.081, 3.229, 6.879], [0.007, 3.258, 6.93], [-1.544, 6.53, 6.94], [1.539, 2.184, 6.943], [-1.537, 2.171, 6.966], [-3.078, 7.628, 6.961], [-3.057, 4.362, 8.331], [-1.56, 5.415, 8.4], [-0.023, 0.084, 8.453], [-0.061, 4.372, 8.46], [-4.593, 5.413, 8.465], [-1.53, 1.162, 8.543], [-0.872, 2.498, 10.045], [-3.939, 6.449, 10.09], [1.465, 4.3, 10.169], [-1.666, 5.838, 10.31], [-3.231, 3.251, 10.4], [-0.827, 4.14, 11.832], [-0.373, 0.761, 11.961], [1.023, 2.641, 12.006], [0.49, 6.07, 12.009], [-3.256, 5.062, 12.029], [-1.961, 7.468, 12.117], [1.138, 4.438, 13.827], [-5.108, 5.0, 13.808], [-3.29, 3.319, 13.73], [-0.893, 2.603, 13.752], [-3.515, 6.772, 13.777], [-1.358, 5.52, 13.747], [-0.502, 0.812, 15.567], [-2.642, 1.956, 15.545], [-0.668, 4.185, 15.556], [1.12, 2.554, 15.575], [-3.112, 4.95, 15.541], [-2.017, 7.443, 15.539], [1.119, 4.428, 17.334], [-5.099, 4.962, 17.335], [-3.314, 3.343, 17.335], [-0.88, 2.572, 17.334], [-3.47, 6.727, 17.335], [-1.353, 5.582, 17.336], [-0.504, 0.811, 19.102], [-2.643, 1.954, 19.124], [-0.668, 4.183, 19.114], [1.119, 2.552, 19.094], [-3.114, 4.949, 19.129], [-2.019, 7.442, 19.134], [1.137, 4.434, 20.841], [-5.112, 4.997, 20.862], [-3.288, 3.318, 20.938], [-0.895, 2.601, 20.919], [-3.519, 6.768, 20.895], [-1.359, 5.513, 20.923]]}, "structure_relaxed_in_r2scan": {"lattice_angstrom": [[3.079, 4.354, 0.0], [-6.157, 4.354, 0.0], [-1.531, -2.196, 34.729]], "species": ["Ni", "Ni", "Ni", "Ni", "Ge", "Ge", "Ge", "Ni", "Ni", "Ge", "Ni", "C", "C", "Si", "Si", "C", "Si", "C", "Si", "Si", "Si", "C", "C", "Si", "C", "Si", "C", "Si", "C", "Si", "C", "Si", "C", "Si", "C", "Si", "C", "Si", "C", "Si", "C", "Si", "C", "Si", "C", "Si", "C", "Si", "C", "Si", "C", "Si", "C", "Si", "C", "Si", "C", "Si", "C", "Si", "C", "Si", "C", "Si", "C", "Si", "C", "Si", "C", "Si", "C", "C", "C", "Si", "Si", "Si", "C", "Si", "C", "Si", "Si", "C", "C", "Ni", "Ge", "Ni", "Ni", "Ge", "Ge", "Ge", "Ni", "Ni", "Ni", "Ni", "Ni", "Ni", "Ge", "Ni", "Ge", "Ni", "Ge", "Ni", "Ge", "Ni", "Ni", "Ni", "Ni", "Ni", "Ge", "Ni", "Ge", "Ni", "Ge", "Ni", "Ge", "Ni", "Ni", "Ni", "Ni", "Ni", "Ge", "Ni", "Ge", "Ni"], "cartesian_positions_angstrom": [[-3.511, 5.333, -12.118], [-1.081, 3.92, -12.025], [-1.724, 7.254, -12.015], [-0.511, 0.459, -12.02], [1.133, 2.965, -11.975], [-2.369, 1.963, -11.827], [-1.642, 5.434, -10.39], [-3.17, 3.678, -10.322], [-0.102, 2.116, -10.167], [-5.481, 4.264, -10.087], [0.701, 4.645, -10.076], [0.01, 3.346, -8.545], [-3.048, 7.588, -8.469], [1.517, 2.265, -8.44], [-1.597, 2.192, -8.455], [-3.096, 3.241, -8.398], [-1.518, 6.537, -8.333], [-4.62, 5.45, -6.957], [0.002, 4.355, -6.962], [-0.002, 0.005, -6.938], [-3.08, 4.355, -6.935], [-1.529, 1.082, -6.921], [-1.54, 5.411, -6.875], [-1.535, 6.53, -5.369], [-3.084, 3.268, -5.383], [-4.62, 6.537, -5.393], [-3.075, 7.62, -5.395], [-1.539, 2.182, -5.388], [0.003, 3.267, -5.404], [-3.079, 4.354, -3.848], [-1.539, 5.442, -3.848], [-6.157, 4.354, -3.848], [-4.618, 5.442, -3.848], [0.0, 4.354, -3.848], [-1.539, 1.088, -3.848], [-1.539, 6.531, -2.309], [-3.079, 3.265, -2.309], [-4.618, 6.531, -2.309], [-3.079, 7.619, -2.309], [-1.539, 2.177, -2.309], [0.0, 3.265, -2.309], [-3.079, 4.354, -0.77], [-1.539, 5.442, -0.77], [-6.157, 4.354, -0.77], [-4.618, 5.442, -0.77], [0.0, 4.354, -0.77], [-1.539, 1.088, -0.77], [-1.539, 6.531, 0.77], [-3.079, 3.265, 0.77], [-4.618, 6.531, 0.77], [-3.079, 7.619, 0.77], [-1.539, 2.177, 0.77], [0.0, 3.265, 0.77], [-3.079, 4.354, 2.309], [-1.539, 5.442, 2.309], [-6.157, 4.354, 2.309], [-4.618, 5.442, 2.309], [0.0, 4.354, 2.309], [-1.539, 1.088, 2.309], [-1.539, 6.531, 3.848], [-3.079, 3.265, 3.848], [-4.618, 6.531, 3.848], [-3.079, 7.619, 3.848], [-1.539, 2.177, 3.848], [0.0, 3.265, 3.848], [-3.074, 4.353, 5.367], [-1.544, 5.443, 5.381], [-6.159, 4.359, 5.391], [-4.614, 5.442, 5.393], [0.001, 4.359, 5.386], [-1.536, 1.089, 5.402], [-3.079, 3.232, 6.871], [0.011, 3.257, 6.917], [-1.54, 6.531, 6.932], [1.538, 2.18, 6.936], [-1.537, 2.176, 6.959], [-3.08, 7.625, 6.953], [-3.056, 4.358, 8.327], [-1.556, 5.414, 8.392], [-0.021, 0.084, 8.437], [-0.057, 4.365, 8.45], [-4.586, 5.407, 8.464], [-1.528, 1.166, 8.541], [-0.835, 2.46, 10.068], [-3.936, 6.436, 10.079], [1.437, 4.287, 10.16], [-1.628, 5.849, 10.313], [-3.179, 3.25, 10.379], [-0.824, 4.131, 11.811], [-0.4, 0.779, 11.961], [1.032, 2.626, 12.008], [0.464, 6.086, 12.009], [-3.261, 5.067, 12.001], [-1.972, 7.504, 12.101], [1.168, 4.439, 13.815], [-5.136, 5.012, 13.806], [-3.317, 3.322, 13.728], [-0.92, 2.661, 13.757], [-3.499, 6.752, 13.766], [-1.36, 5.477, 13.736], [-0.516, 0.857, 15.564], [-2.662, 1.98, 15.552], [-0.642, 4.199, 15.57], [1.144, 2.562, 15.575], [-3.096, 4.917, 15.554], [-2.06, 7.456, 15.543], [1.169, 4.419, 17.353], [-5.141, 4.972, 17.352], [-3.351, 3.342, 17.352], [-0.917, 2.61, 17.352], [-3.472, 6.696, 17.352], [-1.347, 5.57, 17.353], [-0.514, 0.855, 19.142], [-2.66, 1.978, 19.152], [-0.639, 4.196, 19.136], [1.147, 2.558, 19.132], [-3.097, 4.914, 19.152], [-2.062, 7.455, 19.162], [1.174, 4.434, 20.893], [-5.136, 5.006, 20.906], [-3.316, 3.316, 20.979], [-0.918, 2.657, 20.951], [-3.497, 6.745, 20.944], [-1.357, 5.468, 20.972]]}}], "notes_on_the_results": {"notes": ["the search could add or remove atoms at the chemical potentials given, as if from a reservoir, and the interface energy includes what that gained; had the two crystals been their only source, with pure elements left over, the same cells would give 2.41 J/m², or less if those elements reacted in turn"]}, "run_times": ["structure search with the learned potential PET-MAD, 3 runs (124 to 182 atoms): 690 to 1,035 s each on 16 vCPUs (AMD EPYC).", "r²SCAN relaxation in our DFT code, 3 runs (124 to 182 atoms): 104 to 215 s each on 16 vCPUs (Intel Xeon).", "r²SCAN single point in our DFT code (182 atoms): 2,755 s on 16 vCPUs (Intel Xeon).", "r²SCAN single point in our DFT code, 2 runs (124 to 125 atoms): 249 to 259 s each on 16 vCPUs (Intel Xeon)."]}